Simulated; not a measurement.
{"formula": "SeBr2Cl3F6", "space_group": "C2/m", "property": "electric field gradients and quadrupole couplings", "method": {"name": "r²SCAN+rVV10", "program": "dft", "known_error": "In our tests on 74 crystals, 83 quadrupole couplings of various elements lay typically 10% from the measured ones, and within 25% four times in five, though small ones can be far off."}, "notes": ["The gradients are for atoms at rest. Vzz is the tensor's principal value of largest size. A coupling is the size of eQVzz/h, for the isotope's tabulated quadrupole moment Q (Stone, IAEA, INDC(NDS)-0833, 2021). A site's number counts its element's sites in the structure's order."], "caution": "Some of these results are doubtful; see the notes after them.", "structure": {"cell": {"a": 16.441, "b": 7.586, "c": 4.597, "beta": 111.11}, "sites": [["Se", "2a", 0, 0, 0], ["Br", "4i", 0.3465, 0, 0.4942], ["Cl", "2d", 0, 0.5, 0.5], ["Cl", "4f", 0.25, 0.25, 0.5], ["F", "4i", 0.0678, 0, 0.3804], ["F", "8j", 0.0624, 0.1588, 0.9226]], "relaxed_in": "r²SCAN+rVV10", "starting_structure": "a calculated one from the Alexandria database"}, "values": {"sites": {"Se": {"Vzz_1e21_V_per_m2": 0.21, "asymmetry": 0.68}, "Br": {"Vzz_1e21_V_per_m2": -75.6, "asymmetry": 0.32, "isotope": "79Br", "quadrupole_coupling_size_MHz": 564, "highest_NQR_line_MHz": 287}, "Cl1": {"Vzz_1e21_V_per_m2": 40.0, "asymmetry": 0.21, "Vzz_axis": "along a (towards a neighbouring Br)", "isotope": "35Cl", "quadrupole_coupling_size_MHz": 79.1, "highest_NQR_line_MHz": 39.8}, "Cl2": {"Vzz_1e21_V_per_m2": 46.5, "asymmetry": 0.14, "Vzz_axis": "towards a neighbouring Br", "isotope": "35Cl", "quadrupole_coupling_size_MHz": 91.9, "highest_NQR_line_MHz": 46.1}, "F1": {"Vzz_1e21_V_per_m2": 26.9, "asymmetry": 0.01}, "F2": {"Vzz_1e21_V_per_m2": 27.1, "asymmetry": 0.01}}}, "ground_state": {"method": "r²SCAN+rVV10", "program": "dft", "energy_above_hull_meV_per_atom": 106, "magnetic_order": "none"}, "notes_on_the_results": {"notes": ["By Löwdin's projections, Cl1's p orbital along the axis of Vzz holds 1.29 electrons, and the two across it 1.95 each on average; Cl2's p orbital along the axis of Vzz holds 1.21 electrons, and the two across it 1.97 each on average. These counts move charge from anions to cations, so they compare only between sites with like neighbours, and to about 0.03 electron. In our tests such counts followed large changes of a gradient, but not always those of about 10%.", "At Se, Br, F1 and F2, a coarser mesh of k-points may change the gradient by up to a quarter, or by 0.04 × 10²¹ V/m² where it is small.", "The remaining notes are on the crystal's structure and ground state.", "In our runs, under 1% of the halogen-rich crystals that began from a measured structure were metals without moments. So the real crystal may distort, split its valences or take moments, and have a gap, though HSE06 seldom opened one in such a metal's own structure."]}, "run_times": {"this_property": ["r²SCAN+rVV10 single point with electric field gradients, 2 runs (12 atoms): 11 s (384 k-points) and 13 s (768 k-points) on 16 vCPUs (AMD EPYC).", "r²SCAN+rVV10 single point (12 atoms, 384 k-points): 11 s on 16 vCPUs (AMD EPYC).", "Together these used 9.3 vCPU-minutes."]}}